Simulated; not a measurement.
{"formula": "Zr3S", "space_group": "I-4", "property": "plasma frequency and Fermi velocity", "method": {"name": "r²SCAN", "program": "The DFT code and BoltzTraP2 26.3.1", "known_error": "In our tests on 28 metals, its plasma frequencies missed the measured ones by 13% in the median and were mostly too high, most of all in the magnets Fe and FeSn, at 1.7 and 2.6 times the measured."}, "notes": ["BoltzTraP2 interpolated the bands from 1898 irreducible k-points. The sums over the Fermi surface are at 300 K, without spin–orbit coupling. The plasma frequency is Drude's, unscreened. All electrons are taken to have one mean free path λ, which isn't calculated. Correlations that make electrons heavier are left out."], "values": {"plasma_frequency_eV": 1.55, "rms_fermi_velocity_1e5_m_per_s": 1.59, "resistivity_times_mean_free_path_1e-16_ohm_m2": 35.4, "lowest_plasma_frequency_eV": 1.54, "highest_plasma_frequency_eV": 1.56, "resistivity_times_mean_free_path_along_best_axis_1e-16_ohm_m2": 34.1, "resistivity_times_mean_free_path_along_worst_axis_1e-16_ohm_m2": 36.1}, "structure": {"cell": {"a": 10.881, "c": 5.266}, "sites": [["Zr", "8g", 0.0232, 0.1363, 0.2281], ["Zr", "8g", 0.0862, 0.6052, 0.0165], ["Zr", "8g", 0.1795, 0.7164, 0.5113], ["S", "8g", 0.0398, 0.2081, 0.7232]], "relaxed_in": "r²SCAN", "starting_structure": "a calculated one from the Alexandria database"}, "ground_state": {"method": "r²SCAN", "program": "dft", "energy_above_hull_meV_per_atom": 58, "magnetic_order": "none"}, "notes_on_the_results": {"notes": ["The plasma frequency is 1.56 eV in the ab plane and 1.54 along c, with a root mean square of 1.55. On their own k-mesh, these sums have 0.71 states per eV and atom at the Fermi level.", "The resistivity times λ is 36.1 × 10⁻¹⁶ Ω m² in the ab plane and 34.1 along c, with a harmonic mean of 35.4.", "The remaining notes are on the crystal's structure and ground state.", "Another structure of this formula, one from Alexandria in space group Cmcm, lies 30 meV per atom below the crystal."]}, "run_times": {"this_property": ["r²SCAN single point with band energies, 10 runs (16 atoms, 160 k-points): from 19 s (bands at 50 k-points) to 86 s (bands at 949 k-points) on 16 vCPUs (AMD EPYC), summing to 8.7 min.", "BoltzTraP2, band interpolation and Boltzmann transport, 5 runs (16 atoms, 8 bands): from 3 s (50 irreducible k-points) to 23 s (1,898 irreducible k-points) on 4 vCPUs (AMD EPYC), summing to 36 s.", "Together these used 2.4 vCPU-hours."]}}